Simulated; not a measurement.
{"formula": "SrMg22Ga6", "space_group": "Fm-3m", "property": "optical response and colour of a metal", "method": {"name": "r²SCAN", "program": "dft", "known_error": "In our tests on 21 metals, its reflectance near 633 nm missed the measured one by 4 percentage points in the median, but by 19 to 28 in copper, TiN and AuAl₂, and in an earlier test by 38 in VN."}, "notes": ["The spectrum is that of independent particles, without local fields or spin–orbit coupling. The free electrons' damping isn't calculated, but taken as 0.1 eV. The transitions between bands are smeared by 0.1 eV, and their lifetimes, which would smooth peaks and dips, are left out.", "A reflectance is a flat surface's at normal incidence, and the colour is that of its mirror reflection in daylight. They and ε are means over polarisations. The film is free-standing and has that mean ε, and the sunlight is AM1.5G. The sphere is far smaller than the wavelength, and a value for a range is a mean over photon energy.", "The lowest plasmon is taken as the first energy at which ε₁ rises through zero with an ε₂ under 2, or under 5 if that zero is sharp. The strongest peak of energy loss can lie far higher. Over 8 eV ε₁ often grazes zero, so the plasmon can be many eV wide, and another zero could have counted. Its energy hasn't been tested against measurement."], "structure": {"cell": {"a": 13.783}, "sites": [["Sr", "4a", 0, 0, 0], ["Mg", "8c", 0.25, 0.25, 0.25], ["Mg", "32f", 0.3817, 0.3817, 0.3817], ["Mg", "48h", 0, 0.1757, 0.1757], ["Ga", "24e", 0.2623, 0, 0]], "relaxed_in": "r²SCAN", "starting_structure": "a calculated one from the Alexandria database"}, "values": {"unscreened_plasma_energy_of_free_electrons_eV": 3.63, "lowest_plasmon_eV": 11.67, "interband_onset_eV": null, "reflectance_percent": {"450 nm": 75, "550 nm": 74, "633 nm": 72, "650 nm": 72}, "permittivity_at_633_nm": {"ε1": -18, "ε2": 27}, "interband_ε2": {"0.5 eV": 92, "0.75 eV": 54, "1 eV": 55, "1.25 eV": 45, "1.5 eV": 35, "2 eV": 26, "3 eV": 8.1, "5 eV": 2.1}, "plasmonic_quality_−ε1/ε2_at_633_nm": 0.66, "colour_CIELAB": {"L*": 89, "a*": -1, "b*": -1, "C*": 2}, "sunlight_absorbed_by_an_opaque_piece_percent": 26, "daylight_through_a_10_nm_film_percent": 16, "absorption_of_a_small_sphere_in_water_um2_per_um3": {"400 to 700 nm": 10, "700 to 1350 nm": 3.3}, "mean_interband_ε2_from_800_to_2500_nm": 52}, "ground_state": {"method": "r²SCAN", "program": "dft", "energy_above_hull_meV_per_atom": 51, "magnetic_order": "none"}, "notes_on_the_results": {"notes": ["With the transitions between bands, the lowest plasmon lies at 11.67 eV, where the mean ε₁ rises through zero and ε₂, with the free electrons' part, is 0.13.", "The mean ε₂ of the transitions between bands is already over 1 at 0.3 eV, the lowest energy that is looked at, so no onset is given. A clear window, in which it stays under 1 just above the plasmon, is looked for only where the plasmon lies under 5 eV.", "The absorption of a small sphere of it in water has no strong, clear peak between 0.5 and 5 eV, but rises to 196 μm² per μm³ by 5 eV. The sphere's plasmon needs ε₁ near −3.5 and a small ε₂."]}, "run_times": {"this_property": ["r²SCAN single point with independent-particle optics (29 atoms, 5×5×5 k-mesh, 342 bands, k·p interpolation between the k-points): 1.9 min on 16 vCPUs (Intel Xeon)."]}}